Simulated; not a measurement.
{"formula": "C15H12ClN3O4", "space_group": "Cc", "property": "Bader charges", "method": {"name": "r²SCAN+rVV10, with Bader's analysis of the density", "program": "our DFT code", "known_error": "In our tests on over 100 crystals, our DFT code's and VASP's mean charges of an element differed by 0.01 e in the median, and by about 0.3 e at most, in perchlorates, where our DFT code's match a calculation with all the electrons."}, "notes": ["Sites are numbered by element in the order of the structure's list, and are given only where an element's atoms differ by 0.05 e or more.", "A Bader charge is not an oxidation state: in a salt it's usually smaller, and in an alloy it also counts how the atoms share the space.", "Our own script averages the atoms' charges, and gives any maximum of the density on a bond between two like atoms of a non-metal or metalloid to those atoms.", "The remaining notes are on the crystal's structure and ground state.", "In a crystal of molecules, the gap in r²SCAN+rVV10 was typically 35 to 45% narrower than by G₀W₀ in our tests."], "structure": {"cell": {"a": 11.045, "b": 13.447, "c": 9.272, "beta": 97.65}, "sites": [["C", "4a", 0, 0.0622, 0], ["C", "4a", 0.0739, 0.2451, 0.8943], ["C", "4a", 0.0911, 0.1547, 0.8251], ["C", "4a", 0.1102, 0.3334, 0.8342], ["C", "4a", 0.1461, 0.1537, 0.6973], ["C", "4a", 0.1619, 0.3331, 0.7048], ["C", "4a", 0.1788, 0.2417, 0.6377], ["C", "4a", 0.1967, 0.4222, 0.6265], ["C", "4a", 0.2812, 0.3313, 0.2006], ["C", "4a", 0.3194, 0.1491, 0.1694], ["C", "4a", 0.3264, 0.2479, 0.1228], ["C", "4a", 0.3592, 0.0694, 0.0921], ["C", "4a", 0.3767, 0.2639, -0.0057], ["C", "4a", 0.4077, 0.0867, 0.9648], ["C", "4a", 0.4152, 0.1844, 0.918], ["H", "4a", 0.0339, 0.2478, 0.9948], ["H", "4a", 0.0629, 0.0856, 0.0946], ["H", "4a", 0.0966, 0.4025, 0.8902], ["H", "4a", 0.1598, 0.0828, 0.6463], ["H", "4a", 0.2192, 0.2418, 0.5376], ["H", "4a", 0.218, 0.4874, 0.3142], ["H", "4a", 0.2595, 0.3204, 0.3108], ["H", "4a", 0.3539, -0.0055, 0.1333], ["H", "4a", 0.3837, 0.3387, 0.954], ["H", "4a", 0.4405, 0.0265, 0.9034], ["H", "4a", 0.4191, 0.3905, 0.4898], ["H", "4a", 0.4727, 0.5147, 0.5125], ["O", "4a", 0.0574, 0.0652, 0.871], ["O", "4a", 0.2005, 0.4193, 0.494], ["O", "4a", 0.4772, 0.2907, 0.7475], ["O", "4a", 0.4905, 0.1324, 0.7102], ["N", "4a", 0.2265, 0.4932, 0.2055], ["N", "4a", 0.2657, 0.4149, 0.1337], ["N", "4a", 0.4646, 0.2039, 0.7832], ["Cl", "4a", 0.2581, 0.1221, 0.3267]], "relaxed_in": "r²SCAN+rVV10", "starting_structure": "a measured one from the Crystallography Open Database"}, "values": {"mean_charges_e": {"C": 0.23, "H": 0.12, "O": -0.85, "N": -0.42, "Cl": -0.22}, "charges_of_unlike_sites_e": {"C1": 0.45, "C2": -0.03, "C3": 0.54, "C4": -0.03, "C5": -0.02, "C6": -0.02, "C7": -0.03, "C8": 1.47, "C9": 0.67, "C10": 0.05, "C11": 0.06, "C12": 0.03, "C13": 0.04, "C14": 0.03, "C15": 0.25, "H1": 0.1, "H2": 0.06, "H3": 0.07, "H4": 0.06, "H5": 0.08, "H6": 0.5, "H7": 0.11, "H8": 0.11, "H9": 0.13, "H10": 0.11, "H11": 0.06, "H12": 0.05, "O1": -1.16, "O2": -1.24, "O3": -0.49, "O4": -0.5, "N1": -0.85, "N2": -0.76, "N3": 0.35}, "mean_basin_volumes_Å3": {"C": 9.5, "H": 5.7, "O": 16.1, "N": 11.5, "Cl": 28.8}}, "ground_state": {"method": "r²SCAN+rVV10", "program": "our DFT code", "energy_above_hull_meV_per_atom": 389, "magnetic_order": "none"}, "notes_on_the_results": {"notes": ["The remaining notes are on the crystal's structure and ground state.", "Its volume ends 8% smaller than in the measured structure from which it began. The calculation leaves out thermal and zero-point expansion."]}, "run_times": {"this_property": ["Our DFT code, r²SCAN+rVV10 single point with Bader charges (70 atoms, 60 k-points): 57 s on 16 vCPUs (Intel Xeon)."]}}